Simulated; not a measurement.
{"formula": "TlInTiF6", "space_group": "Cm", "property": "Bader charges", "method": {"name": "r²SCAN+U (U = 1.4 eV on Ti), with Bader's analysis of the density", "program": "our DFT code", "known_error": "In our tests on over 100 crystals, our DFT code's and VASP's mean charges of an element differed by 0.01 e in the median, and by about 0.3 e at most, in perchlorates, where our DFT code's match a calculation with all the electrons."}, "notes": ["A Bader charge is not an oxidation state: in a salt it's usually smaller, and in an alloy it also counts how the atoms share the space.", "Our own script averages the atoms' charges, and gives any maximum of the density on a bond between two like atoms of a non-metal or metalloid to those atoms.", "The values leave out spin–orbit coupling.", "The remaining notes are on the crystal's structure and ground state.", "In our tests on five chlorides and bromides, the gap in r²SCAN with a U was up to 1.5 eV too narrow. We have tested no fluoride, whose gap may be several eV too narrow."], "structure": {"cell": {"a": 9.677, "b": 6.197, "c": 4.931, "beta": 92.29}, "sites": [["Tl", "2a", 0, 0, 0], ["In", "2a", 0.3325, 0, 0.6634], ["Ti", "2a", 0.6482, 0, 0.3335], ["F", "2a", 0.5183, 0, 0.0336], ["F", "2a", 0.7715, 0, 0.6291], ["F", "4b", 0.033, 0.2899, 0.4965], ["F", "4b", 0.247, 0.2801, 0.1737]], "relaxed_in": "r²SCAN+U (U = 1.4 eV on Ti)", "starting_structure": "a calculated one from the Alexandria database"}, "values": {"mean_charges_e": {"Tl": 0.89, "In": 0.97, "Ti": 2.56, "F": -0.74}, "mean_basin_volumes_Å3": {"Tl": 27.9, "In": 26.2, "Ti": 6.5, "F": 14.5}}, "ground_state": {"method": "r²SCAN+U", "program": "our DFT code", "energy_above_hull_meV_per_atom": 18, "magnetic_order": "none"}, "run_times": {"this_property": ["Our DFT code, r²SCAN+U single point with Bader charges (9 atoms, 256 k-points): 49 s on 4 vCPUs (Intel Xeon)."]}}